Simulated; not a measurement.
{"formula": "Ag4Au3Ge", "space_group": "Immm", "property": "Bader charges", "method": {"name": "r²SCAN, with Bader's analysis of the density", "program": "our DFT code", "known_error": "In our tests on over 100 crystals, our DFT code's and VASP's mean charges of an element differed by 0.01 e in the median, and by about 0.3 e at most, in perchlorates, where our DFT code's match a calculation with all the electrons."}, "notes": ["Sites are numbered by element in the order of the structure's list, and are given only where an element's atoms differ by 0.05 e or more.", "A Bader charge is not an oxidation state: in a salt it's usually smaller, and in an alloy it also counts how the atoms share the space.", "Our own script averages the atoms' charges, and gives any maximum of the density on a bond between two like atoms of a non-metal or metalloid to those atoms.", "Electrons between the atoms, as in an electride, count as an atom's unless the density has a maximum there.", "The values leave out spin–orbit coupling."], "structure": {"cell": {"a": 4.827, "b": 4.82, "c": 12.087}, "sites": [["Ag", "4i", 0, 0, 0.2491], ["Ag", "4j", 0.5, 0, 0.1236], ["Au", "2a", 0, 0, 0], ["Au", "4j", 0.5, 0, 0.3753], ["Ge", "2c", 0.5, 0.5, 0]], "relaxed_in": "r²SCAN", "starting_structure": "a calculated one from the Alexandria database"}, "values": {"mean_charges_e": {"Ag": 0.14, "Au": -0.27, "Ge": 0.27}, "charges_of_unlike_sites_e": {"Au1": -0.2, "Au2": -0.31}, "mean_basin_volumes_Å3": {"Ag": 16.5, "Au": 19.4, "Ge": 16.4}}, "ground_state": {"method": "r²SCAN", "program": "our DFT code", "energy_above_hull_meV_per_atom": 115, "magnetic_order": "none"}, "run_times": {"this_property": ["Our DFT code, r²SCAN single point with Bader charges (8 atoms, 600 k-points): 30 s on 4 vCPUs (AMD EPYC)."]}}